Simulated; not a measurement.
{"formula": "Zr3IBr7", "space_group": "P3m1", "property": "one free layer's structure and bands, and the energy to peel it off the crystal", "method": {"name": "r²SCAN+rVV10, with HSE06 for the gap that is marked so", "program": "dft", "known_error": "Layers with moments or a Hubbard U are all but untested against measurement, and in our tests of r²SCAN+rVV10 on others its exfoliation energies lay within the wide scatter of measurements for three crystals and 35% under the one measurement for a fourth, the gaps of 11 monolayers were on average a fifth narrower than tunnelling spectra give on a substrate (which itself narrows them), and the ionisation energies of three dichalcogenides were within 0.15 eV of the usual values on a substrate, so that with the narrow gaps their affinities came out 0.4 to 0.6 eV too large, while wide-gap BN's ionisation energy was 1.5 eV too small. Those tests were all without HSE06."}, "notes": ["The layer is polar, so its ionisation energies and affinities are for its lower face and then its upper one, by the heights in its structure.", "The layer's other figures leave out spin–orbit coupling.", "The free layer keeps the order of spins that it has within the crystal, and no other was tried.", "The shortest contact between the crystal's layers is I–Br.", "The layer was relaxed with about 14 Å of vacuum between its images, keeping its symmetry, and wasn't tested for distortions or unstable vibrations. Its cell is converged to about 0.3% by its stress, with any steps made between relaxations in fixed cells.", "The space group and the ground state are the bulk crystal's, as are the sizes of the errors in the later notes, though their warnings about the method hold for the layer too.", "The remaining notes are on the crystal's structure and ground state.", "Without a U, the gap in r²SCAN+rVV10 of a compound with moments on an open d shell can be several times too narrow.", "r²SCAN+rVV10 can choose the wrong magnetic order, or give one to a crystal that really has none."], "caution": "Some of these results are doubtful; see the notes after them.", "values": {"exfoliation_energy_meV_per_Å2": 11.7, "exfoliation_energy_meV_per_atom": 51, "layer_band_gap_eV": 1.01, "layer_gap_is_direct": true, "layer_valence_top_at": "Γ", "layer_conduction_bottom_at": "Γ", "layer_band_gap_hse06_eV": 1.52, "layer_band_gap_with_spin_orbit_eV": 1.01, "layer_ionisation_energy_eV": [5.26, 5.09], "layer_electron_affinity_eV": [4.25, 4.08], "layer_step_in_vacuum_level_eV": 0.16, "layer_magnetic_order": "ferromagnetic", "layer_net_moment_μB_per_formula_unit": 2.0, "layer_thickness_between_outermost_nuclei_Å": 4.0, "layer_strain_when_freed_percent": 0.0, "layer_spacing_in_the_crystal_Å": 6.91, "shortest_contact_between_layers_Å": 3.69}, "structure": {"free_layer": {"layer_group_in_its_standard_setting": "p3m1", "cell": {"a": 7.44, "b": 7.44, "gamma": 120.0}, "columns": ["element", "x", "y", "height_Å", "moment_within_its_sphere_μB"], "atoms": [["Zr", 0.286, 0.143, -0.269, 0.37], ["Zr", 0.857, 0.143, -0.269, 0.37], ["Zr", 0.857, 0.714, -0.269, 0.37], ["I", 0.0, 0.0, 2.002, 0.0], ["Br", 0.168, 0.3361, -2.002, -0.01], ["Br", 0.168, 0.832, -2.002, -0.01], ["Br", 0.6639, 0.832, -2.002, -0.01], ["Br", 0.6667, 0.3333, -1.784, 0.01], ["Br", 0.0038, 0.5019, 1.171, 0.01], ["Br", 0.4981, 0.5019, 1.171, 0.01], ["Br", 0.4981, 0.9962, 1.171, 0.01]], "relaxed_in": "r²SCAN+rVV10"}, "bulk_crystal": {"cell": {"a": 7.44, "c": 6.909}, "sites": [["Zr", "3d", 0.1436, 0.8564, 0], ["I", "1a", 0, 0, 0.3224], ["Br", "1b", "1/3", "2/3", 0.7785], ["Br", "3d", 0.5011, 0.4989, 0.2122], ["Br", "3d", 0.8296, 0.1704, 0.7523]], "relaxed_in": "r²SCAN+rVV10", "starting_structure": "a calculated one from the Alexandria database"}}, "ground_state": {"method": "r²SCAN+rVV10", "program": "dft", "energy_above_hull_meV_per_atom": 0, "magnetic_order": "ferromagnetic", "kind_of_order_is_decided_in_this_method": false}, "notes_on_the_results": {"notes": ["Where the edges lie is less sure than the gap, since other valleys may come close.", "In HSE06, by the DFT code, at the same positions and without spin–orbit coupling or a dipole correction, the layer's gap is 1.52 eV. The crystal's gap in HSE06 is 1.39 eV.", "In the DFT code's r²SCAN+rVV10, with no dipole correction, the layer's gap is 1.01 eV with spin–orbit coupling and 1.01 eV without. The run with the coupling was started with the spins along the layer's normal.", "The remaining notes are on the crystal's structure and ground state.", "The magnetic order is undecided, since the lowest states are too close to rank with confidence.", "The gap depends on the order: in r²SCAN+rVV10 and on the same k-points, another state, with opposed spins and no net moment, has a gap that is 0.16 eV wider."]}, "run_times": {"this_property": ["r²SCAN+rVV10 single point, 7 runs (11 atoms, 150 k-points, spin-polarised): 8 to 20 s each on 16 vCPUs, summing to 1.9 min.", "r²SCAN+rVV10 single point, 2 runs (11 atoms, spin-polarised, cell with vacuum): 24 s (9 k-points) and 25 s (25 k-points) on 4 vCPUs (AMD EPYC).", "r²SCAN+rVV10 relaxation in a fixed cell, 2 runs (11 atoms, 25 k-points, spin-polarised, cell with vacuum): 17 s (6 steps) and 18 s (5 steps) on 16 vCPUs (AMD EPYC).", "r²SCAN+rVV10 single point with band energies, 5 runs (11 atoms, 9 k-points, spin-polarised, cell with vacuum): from 9 s (bands at 6 k-points) to 18 s (bands at 16 k-points) on 16 vCPUs (AMD EPYC), summing to 64 s.", "HSE06 single point with band energies, 2 runs (11 atoms, spin-polarised): 50 s (9 k-points, bands at 2 k-points, cell with vacuum) and 50 s (3×3×3 k-mesh, bands at 4 k-points) on 16 vCPUs (AMD EPYC).", "r²SCAN+rVV10+SOC single point with band energies (11 atoms, 9 k-points, bands at 9 k-points, cell with vacuum): 40 s on 16 vCPUs (Intel Xeon).", "Together these used 97 vCPU-minutes."]}}